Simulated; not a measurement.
{"formula": "Cu2(OH)3Cl", "space_group": "P2_1/m", "property": "one free layer's structure and bands, and the energy to peel it off the crystal", "method": {"name": "r²SCAN+rVV10, with HSE06 for the gap that is marked so", "program": "dft", "known_error": "Layers with moments or a Hubbard U are all but untested against measurement, and in our tests of r²SCAN+rVV10 on others its exfoliation energies lay within the wide scatter of measurements for three crystals and 35% under the one measurement for a fourth, the gaps of 11 monolayers were on average a fifth narrower than tunnelling spectra give on a substrate (which itself narrows them), and the ionisation energies of three dichalcogenides were within 0.15 eV of the usual values on a substrate, so that with the narrow gaps their affinities came out 0.4 to 0.6 eV too large, while wide-gap BN's ionisation energy was 1.5 eV too small. Those tests were all without HSE06."}, "notes": ["The layers touch through hydrogen atoms and may be held by hydrogen bonds, which hold none of the crystals in our tests.", "The gap is called direct or indirect in the zone of the layer's magnetic cell.", "X lies along the layer's a, and Y along its b.", "The layer's values leave out spin–orbit coupling.", "The free layer keeps the order of spins that it has within the crystal, and no other was tried.", "The shortest contact between the crystal's layers is H–Cl.", "The layer was relaxed with about 14 Å of vacuum between its images, keeping its symmetry, and wasn't tested for distortions or unstable vibrations. Its cell is converged to about 0.3% by its stress, with any steps made between relaxations in fixed cells.", "The space group and the ground state are the bulk crystal's, as are the sizes of the errors in the later notes, though their warnings about the method hold for the layer too.", "The remaining notes are on the crystal's structure and ground state.", "Without a U, the gap in r²SCAN+rVV10 of a compound with moments on an open d shell can be several times too narrow.", "r²SCAN+rVV10 can choose the wrong magnetic order, or give one to a crystal that really has none."], "caution": "Some of these results are doubtful; see the notes after them.", "values": {"exfoliation_energy_meV_per_Å2": 45.0, "exfoliation_energy_meV_per_atom": 85, "exfoliation_energy_without_relaxing_the_layer_meV_per_Å2": 54.4, "layer_band_gap_eV": 0.84, "layer_gap_is_direct": false, "layer_least_direct_gap_eV": 0.97, "layer_valence_top_at": "Γ", "layer_conduction_bottom_at": "X", "layer_band_gap_hse06_eV": 3.41, "layer_ionisation_energy_eV": 5.43, "layer_electron_affinity_eV": 4.58, "layer_magnetic_order": "antiferromagnetic", "layer_thickness_between_outermost_nuclei_Å": 3.95, "layer_strain_when_freed_percent": {"least": -0.3, "greatest": 0.6}, "layer_spacing_in_the_crystal_Å": 5.66, "shortest_contact_between_layers_Å": 2.24}, "structure": {"free_layer": {"layer_group_in_its_standard_setting": "p2_1/m11", "cell": {"a": 6.089, "b": 11.175, "gamma": 90.0}, "columns": ["element", "x", "y", "height_Å", "moment_within_its_sphere_μB"], "atoms": [["Cu", 0.75, 0.4985, -0.025, 0.7], ["Cu", 0.75, 0.9985, -0.025, -0.7], ["Cu", 0.0, 0.25, 0.0, 0.69], ["Cu", 0.0, 0.75, 0.0, -0.69], ["Cu", 0.5, 0.25, 0.0, 0.69], ["Cu", 0.5, 0.75, 0.0, -0.69], ["Cu", 0.25, 0.0015, 0.025, 0.7], ["Cu", 0.25, 0.5015, 0.025, -0.7], ["O", 0.25, 0.3095, -0.949, 0.07], ["O", 0.25, 0.8095, -0.949, -0.07], ["O", 0.0035, 0.0848, -0.859, 0.03], ["O", 0.0035, 0.5848, -0.859, -0.03], ["O", 0.4965, 0.0848, -0.859, 0.03], ["O", 0.4965, 0.5848, -0.859, -0.03], ["O", 0.5035, 0.4152, 0.859, 0.03], ["O", 0.5035, 0.9152, 0.859, -0.03], ["O", 0.9965, 0.4152, 0.859, 0.03], ["O", 0.9965, 0.9152, 0.859, -0.03], ["O", 0.75, 0.1905, 0.949, 0.07], ["O", 0.75, 0.6905, 0.949, -0.07], ["H", 0.25, 0.2944, -1.897, 0.0], ["H", 0.25, 0.7944, -1.897, 0.0], ["H", 0.5013, 0.0841, -1.823, 0.0], ["H", 0.5013, 0.5841, -1.823, 0.0], ["H", 0.9987, 0.0841, -1.823, 0.0], ["H", 0.9987, 0.5841, -1.823, 0.0], ["H", 0.0013, 0.4159, 1.823, 0.0], ["H", 0.0013, 0.9159, 1.823, 0.0], ["H", 0.4987, 0.4159, 1.823, 0.0], ["H", 0.4987, 0.9159, 1.823, 0.0], ["H", 0.75, 0.2056, 1.897, 0.0], ["H", 0.75, 0.7056, 1.897, 0.0], ["Cl", 0.75, 0.3374, -1.974, 0.01], ["Cl", 0.75, 0.8374, -1.974, -0.01], ["Cl", 0.25, 0.1626, 1.974, 0.01], ["Cl", 0.25, 0.6626, 1.974, -0.01]], "relaxed_in": "r²SCAN+rVV10"}, "bulk_crystal": {"cell": {"a": 5.674, "b": 6.053, "c": 5.606, "beta": 93.36}, "sites": [["Cu", "2a", 0, 0, 0], ["Cu", "2e", 0.0134, 0.25, 0.4974], ["O", "2e", 0.8264, 0.25, 0.8759], ["O", "4f", 0.1428, 0.5056, 0.6843], ["H", "2e", 0.6671, 0.25, 0.9309], ["H", "4f", 0.3132, 0.5314, 0.6999], ["Cl", "2e", 0.3765, 0.25, 0.2103]], "relaxed_in": "r²SCAN+rVV10", "starting_structure": "a calculated one from the Materials Project"}}, "ground_state": {"method": "r²SCAN+rVV10", "program": "dft", "energy_above_hull_meV_per_atom": 6, "magnetic_order": "antiferromagnetic"}, "notes_on_the_results": {"notes": ["Where the edges lie is less sure than the gap, since other valleys may come close.", "In HSE06, by the DFT code, at the same positions and without spin–orbit coupling, the layer's gap is 3.41 eV. The crystal's gap in HSE06 is 3.54 eV.", "The cell given is the layer's magnetic one, with 2 times the area of its chemical cell.", "The remaining notes are on the crystal's structure and ground state.", "The crystal lies 6 meV per atom above another structure of this formula, one from the Materials Project in space group P2_1/c."]}, "run_times": {"this_property": ["r²SCAN+rVV10 single point, 12 runs (36 atoms, spin-polarised): from 10 s (40 k-points) to 20 s (15 k-points, cell with vacuum) on 16 vCPUs (AMD EPYC), summing to 2.9 min.", "r²SCAN+rVV10 relaxation in a fixed cell, 6 runs (36 atoms, spin-polarised): from 21 s (8 k-points, cell with vacuum, 5 steps) to 57 s (40 k-points, 8 steps) on 16 vCPUs (AMD EPYC), summing to 3.7 min.", "r²SCAN+rVV10 single point with band energies, 2 runs (36 atoms, 15 k-points, spin-polarised, cell with vacuum): 64 s (bands at 30 k-points) and 79 s (bands at 54 k-points) on 16 vCPUs (AMD EPYC).", "HSE06 single point with band energies (36 atoms, 4 k-points, bands at 3 k-points, spin-polarised, cell with vacuum): 94 s on 32 vCPUs (AMD EPYC).", "HSE06 single point with band energies (36 atoms, 24 k-points, bands at 2 k-points, spin-polarised): 2.3 min on 16 vCPUs (AMD EPYC).", "Together these used 3.8 vCPU-hours."]}}